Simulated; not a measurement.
{"formula": "Ti6Co7", "space_group": "R-3m", "property": "plasma frequency and Fermi velocity", "method": {"name": "r²SCAN", "program": "The DFT code and BoltzTraP2 26.3.1", "known_error": "In our tests on 28 metals, its plasma frequencies missed the measured ones by 13% in the median and were mostly too high, most of all in the magnets Fe and FeSn, at 1.7 and 2.6 times the measured."}, "notes": ["BoltzTraP2 interpolated the bands from 396 irreducible k-points. The sums over the Fermi surface are at 300 K, without spin–orbit coupling. The plasma frequency is Drude's, unscreened. All electrons are taken to have one mean free path λ, which isn't calculated. Correlations that make electrons heavier are left out.", "These are the figures of the magnetic order that is given, and can change much with that order.", "The remaining notes are on the crystal's structure and ground state.", "r²SCAN puts the magnetic metals Cr, Fe and Co too low in energy beside many of their compounds, so one that has been made can seem unstable, most of all where that element is among its competing phases.", "r²SCAN can give a metal moments that are too large, or that the real one lacks, and can choose the wrong order."], "structure": {"cell": {"a": 4.757, "c": 26.06}, "sites": [["Ti", "6c", 0, 0, 0.1665], ["Ti", "6c", 0, 0, 0.3464], ["Ti", "6c", 0, 0, 0.4504], ["Co", "3a", 0, 0, 0], ["Co", "18h", 0.1679, 0.8321, 0.9247]], "relaxed_in": "r²SCAN", "starting_structure": "a calculated one from the Open Quantum Materials Database"}, "values": {"plasma_frequency_eV": 2.28, "rms_fermi_velocity_1e5_m_per_s": 1.86, "resistivity_times_mean_free_path_1e-16_ohm_m2": 19.5, "lowest_plasma_frequency_eV": 1.67, "highest_plasma_frequency_eV": 2.53, "resistivity_times_mean_free_path_along_best_axis_1e-16_ohm_m2": 16.0, "resistivity_times_mean_free_path_along_worst_axis_1e-16_ohm_m2": 34.8, "spin_polarisation_of_current_percent": 31}, "ground_state": {"method": "r²SCAN", "program": "dft", "energy_above_hull_meV_per_atom": 152, "magnetic_order": "ferrimagnetic"}, "notes_on_the_results": {"notes": ["The plasma frequency is 2.53 eV in the ab plane and 1.67 along c, with a root mean square of 2.28.", "The resistivity times λ is 16.0 × 10⁻¹⁶ Ω m² in the ab plane and 34.8 along c, with a harmonic mean of 19.5.", "The mean plasma frequency is 1.84 eV for the majority spin and 1.34 eV for the minority spin, which add in squares. In these sums the two spins have 0.37 and 0.38 states per eV and atom, with root-mean-square velocities of 2.14 and 1.54 × 10⁵ m/s. With one relaxation time, the current's spin polarisation is 31%, in favour of the majority spin."]}, "run_times": {"this_property": ["r²SCAN single point with band energies, 5 runs (13 atoms, 578 k-points, spin-polarised): from 23 s (bands at 58 k-points) to 54 s (bands at 320 k-points) on 16 vCPUs, summing to 3.3 min.", "BoltzTraP2, band interpolation and Boltzmann transport, 3 runs (13 atoms, 22 bands): from 8 s (58 irreducible k-points) to 10 s (396 irreducible k-points) on 4 vCPUs (AMD EPYC), summing to 26 s.", "Together these used 55 vCPU-minutes."]}}